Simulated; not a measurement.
{"formula": "LaPd4In8", "space_group": "I4/mmm", "property": "relaxed structure and formation energy", "method": {"name": "r²SCAN", "program": "dft", "known_error": "On alloys and other crystals with few anions or none in our tests, it missed measured formation enthalpies by 0.05 eV per atom and volumes by 1.5% on average. Its competing phases and elements may have used any of our builds. Put on one zero, their energies agreed within 0.13 meV per atom in nine of ten, but about one magnetic run in fifty ended in another state."}, "notes": ["A learned potential took the relaxation's first steps, and DFT finished it. No distortion of lower symmetry was looked for, except any that an order of spins or orbitals brings, so the crystal may be unstable against one.", "The hull is built from a list of measured and predicted phases of these elements, in the same method. Most of those were relaxed by a learned potential and then loosely by DFT, which in a few left the potential's cell as it was.", "In our tests the cohesive energies of 22 transition metals missed by 0.4 eV per atom on average, and a compound carries its elements' errors in proportion.", "The states at the Fermi level are averaged over about 0.1 eV.", "A label such as In1 counts that element's sites, in the structure's order.", "The formation energy is relative to double hcp La, fcc Pd (ferromagnetic in r²SCAN, unlike the real metal; the moments lower that metal by about 10 meV per Pd atom) and tetragonal In.", "Our list of phases has no other structure of this formula, so none was compared."], "values": {"formation_energy_eV_per_atom": -0.541, "energy_above_hull_meV_per_atom": 64, "cohesive_energy_eV_per_atom": 3.58, "band_gap_eV": 0.0, "states_at_fermi_level_per_eV_per_atom": 0.32, "unenhanced_sommerfeld_coefficient_mJ_per_K2_per_mol_of_atoms": 0.76, "density_g_per_cm3": 9.15, "volume_Å3_per_atom": 20.7, "magnetic_order": "none", "dimensions_of_bonding": 3, "is_polar": false, "nearest_neighbours_Å": {"Pd–In": 2.82, "La–In": 3.27}, "neighbours": {"La": "12 In (4 at 3.27 and 8 at 3.61 Å) and 8 Pd at 3.70 Å", "Pd": "8 In (4 at 2.82 and 4 at 2.94 Å), 2 Pd at 2.91 Å and 2 La at 3.70 Å [icosahedron]", "In1": "4 Pd at 2.94 Å, 9 In (5 at 3.07 to 3.13 and 4 at 3.63 Å) and 1 La at 3.27 Å", "In2": "4 Pd at 2.82 Å, 6 In (2 at 3.02, 2 at 3.08 and 2 at 3.13 Å) and 2 La at 3.61 Å [distorted icosahedron]"}, "lowest_mixture_of_other_formulas": [{"formula": "Pd2In3", "space_group": "P-3m1", "share_of_atoms": 0.433, "formation_energy_eV_per_atom": -0.556, "structure_is_from": "the Materials Project"}, {"formula": "La4Pd10In21", "space_group": "C2/m", "share_of_atoms": 0.337, "formation_energy_eV_per_atom": -0.649, "structure_is_from": "the Materials Project"}, {"formula": "LaPdIn4", "space_group": "Cmcm", "share_of_atoms": 0.231, "formation_energy_eV_per_atom": -0.636, "structure_is_by_analogy": true}], "energy_above_that_mixture_meV_per_atom": 64}, "structure": {"cell": {"a": 9.616, "c": 5.821}, "sites": [["La", "2a", 0, 0, 0], ["Pd", "8f", 0.25, 0.25, 0.25], ["In", "8i", 0.3405, 0, 0], ["In", "8j", 0.2781, 0.5, 0]], "relaxed_in": "r²SCAN", "before_relaxation": {"source": "a calculated one from the Alexandria database", "space_group": "I4/mmm", "cell": {"a": 9.711, "c": 5.86}, "sites": [["La", "2a", 0, 0, 0], ["Pd", "8f", 0.25, 0.25, 0.25], ["In", "8i", 0.3399, 0, 0], ["In", "8j", 0.2792, 0.5, 0]]}}, "notes_on_the_results": {"notes": ["No lower state came from starting with parallel spins."]}, "run_times": {"relaxation_and_ground_state": ["The learned potential PET-MAD, first guess at the structure, which DFT may not use (13 atoms): 11 s on 4 vCPUs (Intel Xeon).", "r²SCAN single point, 5 runs (13 atoms): from 21 s (32 k-points, spin-polarised) to 47 s (160 k-points, spin-polarised, light settings) on 4 vCPUs (Intel Xeon), summing to 2.8 min.", "r²SCAN relaxation (13 atoms, 160 k-points, 5 steps): 20 s on 16 vCPUs (Intel Xeon).", "r²SCAN single point with band energies (13 atoms, 160 k-points, bands at 84 k-points): 12 s on 16 vCPUs (Intel Xeon).", "Together these used 20 vCPU-minutes."]}}